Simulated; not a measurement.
{"series": "Guests put into the same voids of amorphous WSi₂, in which only the guest changes", "guest": "Ir", "host": "amorphous WSi₂", "what": "One extra Ir atom, put in turn into each cell's roomiest void and the roomiest that lies 4.5 Å or more from that, and the lowest way that was found out of the place in which it comes to rest. That can be the site of a host atom, which it has pushed away. These are single hops, often uphill or with neighbours moving too, and not a path across the film.", "method": "Plane-wave PAW DFT in our DFT code, in neutral cells at the host's own lattice, with a Gaussian smearing of 0.1 eV and no vibrational terms. r²SCAN relaxed the atoms to about 0.025 eV/Å, and ran climbing-image elastic bands to 0.06, at the one k-point (¼, ¼, ¼) and without the program's default test that a top has only one unstable direction. Its energies are single points with a search for lower electronic states, on a shifted 2×2×2 mesh, with a smooth cutoff centred on 570 eV, and are extrapolated to no smearing. PBEsol and RPBE have the same structures, scaled to the host's volume in that functional, with no relaxation or search of their own, so a very low barrier can come out negative. They start from r²SCAN's state, or for a foreign guest from V to Ni afresh, with a moment on it.", "search": "The learned potential PET-MAD-S 1.6 let the guest fall, up to six times, to any lower state that it found within 2 Å or behind a barrier under 0.3 eV. It then pulled it in up to 16 directions until it rested in a well 2 Å or more away, and relaxed up to six of those paths. r²SCAN ran up to four of the lowest. From r²SCAN's start, another learned potential then made bands to up to 32 points around the guest, and r²SCAN ran up to three of the lowest. Where r²SCAN met a lower start, both searches proposed again from there, for up to six rounds in all. r²SCAN's lowest band from the last start that moves the guest 1.8 Å or more is given, with any that ends in a well preferred. In 1 of the voids a like guest's result pointed to a much lower path or site, so its path, or its whole structure with this guest in its place, was tried too, with more rounds from any lower start. ", "definitions": "The solution energy is the cell's with the guest, less the host's and that of an atom of the guest's element. Where the host relaxed to a lower state once the guest was taken out, that state is the reference (host_settled_by_eV). The barrier is the path's top over its start, and the top over the element is the sum of those two. Any settling of the glass along the path counts in its top and end. An element's reference is its crystal, relaxed in each functional: face-centred cubic Ir. A rate is (kT/h) exp(−barrier/kT), with that prefactor assumed, for a guest that is already at the start. It ignores the hop back, and so is no rate of diffusion. Neighbours lie within 0.45 Å of the sum of the two covalent radii. Charges and volumes are Bader's, and are null where the program warned of unstable basins at or beside the guest, and for Be, whose charges proved erratic. Moments are Hirshfeld's, and in a host that is otherwise no magnet a small one on the cell alone may be an artefact. atoms_near lists those within 3.6 Å of the guest, by their x, y and z from it in Å. band is at the one k-point, and gives each image's distance of the guest from its start in Å, and its energy in eV. Of the other bands, an unfinished one was usually stopped as too high, so its top is no saddle, and one to no well ends under 0.05 eV below its top. band's_warnings are the program's own codes. estimated_change_at_a_relaxed_volume_eV comes from the pressures and the bulk modulus, and isn't included in any value.", "lab_check": "This missed its check. It rests on three loose measurements of Cu's activation energy, with a mark of 25% on average. The last probably includes the energy of solution, and our mean top over the element is 58% under it. We found no value that we could use for amorphous Ta–N, Ta–Si–N, Ti–Si–N, W–N or a carbide. In 32 scored cases in metallic glasses the same barrier was on average 53% off, and too low in all. So these single hops' barriers and rates shouldn't be taken for those of long-range diffusion. No solution energy was checked.", "known_errors": "Sites differ, so in nitrides and carbides a case's mean solution energy has a standard error of about 0.24 eV (34% of its typical size), and its mean barrier one of 0.23 eV (18%). In other hosts those are 0.16 eV (26%) and 0.18 eV (16%). A missed path leaves a barrier too high, and a missed site leaves a solution energy too high and usually its barrier too low. A settling of the glass that no run exposed counts as binding, and leaves a solution energy too low. The later rounds of the search lowered the first round's top by over 0.1 eV in 161 of 791 voids. In 5% of hops the motion across the top is chiefly the host's, so the barrier of the guest's own step may differ. In 15 cases, a search twice as hard from another seed moved 90 solution energies by a mean of 0.24 eV (31% of their mean size): 22 down and 14 up by over 0.1 eV, and at worst by 2.0. It moved 88 barriers by a mean of 0.29 eV (22% of their mean size): 22 down and 24 up by over 0.1 eV, and at worst by 2.5. It moved those 15 cases' mean barriers by a mean of 0.16 eV (12% of their mean size). Going from the one k-point to the mesh moved 1309 barriers of voids and vacancies by a mean of 0.05 eV (5% of their mean size), and a 3×3×3 mesh then moved 16 voids' barriers by a mean of 0.02 eV (1% of their mean size). VASP's r²SCAN, on the same structures, differed from 23 barriers by a mean of 0.005 eV (0.5% of their mean size). The test of a top's order left 13 voids' barriers unchanged, 12 of them in metallic glasses. Three more, in trial cells of nitrides, gave no comparison, as the repeat found a lower start. No larger cell was tried.", "the_host": {"cells": "3 periodic cells with no surface, chosen from four or five for a low energy and no strong Bragg peak, though so small a cell can be partly ordered or demixed. Learned potentials quenched them from the melt (NEP89, under 1 GPa, at about 2 and 10 K/ps). The learned PET-MAD-S 1.6 annealed each briefly and kept whichever of 580 or more local disturbances, swaps of unlike atoms among them, lowered it, and r²SCAN relaxed it to about zero stress. Such a glass can still settle further, and a deposited film can be more porous, less pure or crystalline.", "atoms_in_a_cell": {"Si": 72, "W": 36}, "in_r²SCAN_without_spin": {"density_g_cm3": 9.02, "one_cell's_rough_bulk_modulus_GPa": 180, "states_at_the_Fermi_level_per_eV_and_atom": 0.32, "mean_Bader_charges_e": {"Si": -0.1, "W": 0.2}}}, "over_the_voids": {"top_over_the_element_eV": {"count": 6, "mean": {"PBEsol": -0.18, "RPBE": -0.18}, "r²SCAN's_range": [-0.06], "r²SCAN's_standard_error": 0.08, "methods'_agreement_beyond_0.05_eV": {"on_each_member's_sign": {"agree": 5, "disagree": 1}, "on_each_pair's_order": {"agree": 4, "disagree": 7, "too_close_to_tell": 4}}}}, "voids": [{"cell": 1, "doubts": ["Some of these results are doubtful; see the notes after them."], "top_over_the_element_eV": {"r²SCAN": -0.12, "PBEsol": -0.12, "RPBE": -0.14}, "in_r²SCAN": {"start's_distance_from_the_void_Å": 2.3, "at_the_start": {"neighbours": {"Si": {"count": 5, "shortest_Å": 2.23, "mean_Å": 2.4}, "W": {"count": 4, "shortest_Å": 2.76, "mean_Å": 2.91}}, "charge_e": -2.02, "volume_Å³": 21.7, "moment_μB": 0.0, "atoms_near": "Si 1.52 1.57 -0.45; Si 0.10 -0.36 -2.31; Si 0.55 -1.74 1.55; Si -1.99 1.05 0.84; Si 1.75 -1.81 -0.74; W -1.99 -1.91 0.13; W -2.07 0.80 -1.87; W 2.74 -0.12 1.15; W -0.61 2.89 -0.38; Si -2.08 -0.68 2.60"}, "host_atoms_displaced_over_1_Å_at_the_start": {}, "rise_in_the_cell's_pressure_on_insertion_GPa": 2.04, "estimated_change_at_a_relaxed_volume_eV": {"solution_energy": -0.11, "barrier": 0.03}, "at_the_top": {"neighbours": {"Si": {"count": 6, "shortest_Å": 2.29, "mean_Å": 2.47}, "W": {"count": 4, "shortest_Å": 2.73, "mean_Å": 2.93}}, "charge_e": -2.01, "volume_Å³": 20.8, "moment_μB": 0.0, "atoms_near": "Si 1.55 1.17 -1.21; Si -1.93 1.16 0.53; Si -0.18 -1.04 -2.13; Si 0.97 -2.11 0.78; Si 1.02 -0.26 2.32; W -1.66 -2.15 -0.29; Si -1.62 -0.76 2.18; W -0.47 2.79 -0.79; W -1.88 0.72 -2.22; W 2.95 -0.35 0.63; Si 1.06 2.94 1.18; Si 2.30 -2.13 -1.22"}, "moving_most_across_the_top": "Si, 4.8 Å from the guest", "at_the_end": {"neighbours": {"Si": {"count": 7, "shortest_Å": 2.27, "mean_Å": 2.47}, "W": {"count": 3, "shortest_Å": 2.95, "mean_Å": 3.01}}, "charge_e": -2.05, "volume_Å³": 20.9, "moment_μB": 0.0}, "jump_Å": 2.25, "neighbours_left_behind": 6, "other_atoms_that_moved_over_1_Å": ["Si 1.2", "Si 1.1"], "band": [[0.0, 0.0], [0.4, 0.11], [0.5, 0.3], [0.5, 0.4], [0.5, 0.21], [0.5, -0.11], [0.7, 0.18], [1.1, 0.28], [1.6, 0.38], [1.9, 0.19], [2.2, 0.0]], "band's_warnings": ["neb_end_point"], "other_bands'_tops_eV": ["0.71", "0.72", "0.72", "0.86", "0.86", "0.72 (unfinished)"], "moved_with_spin": false, "rise_in_the_cell's_pressure_from_start_to_top_GPa": -0.3}, "notes_on_the_results": {"doubts": ["The motion across the top is chiefly that of other atoms, so the barrier of the hopping atom's own step may differ."]}}, {"cell": 1, "top_over_the_element_eV": {"r²SCAN": -0.06, "PBEsol": -0.21}, "host_settled_by_eV": {"r²SCAN": 0.3}, "in_r²SCAN": {"start's_distance_from_the_void_Å": 1.8, "at_the_start": {"neighbours": {"Si": {"count": 7, "shortest_Å": 2.37, "mean_Å": 2.46}, "W": {"count": 3, "shortest_Å": 2.97, "mean_Å": 3.0}}, "charge_e": -2.22, "volume_Å³": 21.6, "moment_μB": 0.0}, "host_atoms_displaced_over_1_Å_at_the_start": {"Si": 1}, "rise_in_the_cell's_pressure_on_insertion_GPa": 0.93, "estimated_change_at_a_relaxed_volume_eV": {"solution_energy": -0.05, "barrier": -0.01}, "at_the_top": {"neighbours": {"Si": {"count": 7, "shortest_Å": 2.32, "mean_Å": 2.5}, "W": {"count": 3, "shortest_Å": 2.96, "mean_Å": 3.04}}, "charge_e": -1.79, "volume_Å³": 20.2, "moment_μB": 0.0}, "moving_most_across_the_top": "the guest", "at_the_end": {"neighbours": {"Si": {"count": 7, "shortest_Å": 2.3, "mean_Å": 2.44}, "W": {"count": 4, "shortest_Å": 2.83, "mean_Å": 3.03}}, "charge_e": -2.27, "volume_Å³": 20.7, "moment_μB": 0.0}, "jump_Å": 1.97, "neighbours_left_behind": 5, "other_atoms_that_moved_over_1_Å": [], "band": [[0.0, 0.0], [0.2, 0.16], [0.4, 0.59], [0.7, 1.5], [1.1, 1.99], [1.5, 1.75], [1.7, 1.67], [1.9, 1.61], [2.0, 1.52]], "other_bands'_tops_eV": ["1.99", "2.01", "2.47 (unfinished)", "2.76 (unfinished)", "2.76 (unfinished)"], "moved_with_spin": false, "rise_in_the_cell's_pressure_from_start_to_top_GPa": 0.13}}, {"cell": 2, "in_r²SCAN": {"start's_distance_from_the_void_Å": 3.4, "at_the_start": {"neighbours": {"Si": {"count": 7, "shortest_Å": 2.36, "mean_Å": 2.45}, "W": {"count": 3, "shortest_Å": 3.08, "mean_Å": 3.15}}, "charge_e": -1.99, "volume_Å³": 22.0, "moment_μB": 0.0}, "host_atoms_displaced_over_1_Å_at_the_start": {"Si": 7, "W": 1}, "rise_in_the_cell's_pressure_on_insertion_GPa": 0.52, "estimated_change_at_a_relaxed_volume_eV": {"solution_energy": -0.01, "barrier": -0.03}, "at_the_top": {"neighbours": {"Si": {"count": 8, "shortest_Å": 2.38, "mean_Å": 2.54}, "W": {"count": 3, "shortest_Å": 3.11, "mean_Å": 3.18}}, "charge_e": -1.76, "volume_Å³": 20.8, "moment_μB": 0.0}, "moving_most_across_the_top": "the guest", "at_the_end": {"neighbours": {"Si": {"count": 6, "shortest_Å": 2.28, "mean_Å": 2.4}, "W": {"count": 2, "shortest_Å": 2.57, "mean_Å": 2.87}}, "charge_e": -2.33, "volume_Å³": 23.0, "moment_μB": 0.0}, "jump_Å": 2.16, "neighbours_left_behind": 5, "other_atoms_that_moved_over_1_Å": ["Si 1.2", "Si 1.2"], "band": [[0.0, 0.0], [0.0, 0.03], [0.1, 0.54], [0.2, 0.75], [1.0, 1.42], [1.4, 1.11], [1.7, 0.29], [1.4, 1.08], [1.5, 1.13], [1.8, 1.24], [2.2, 1.0]], "band's_warnings": ["neb_end_point"], "other_bands'_tops_eV": ["1.54", "1.92 (unfinished)", "1.96 (unfinished)", "2.11 (unfinished)", "2.14 (unfinished)"], "moved_with_spin": false, "rise_in_the_cell's_pressure_from_start_to_top_GPa": 0.57}}, {"cell": 2, "took_the_site_of_a_host_atom": "Si", "top_over_the_element_eV": {"PBEsol": -0.46, "RPBE": -0.38}, "in_r²SCAN": {"start's_distance_from_the_void_Å": 2.2, "at_the_start": {"neighbours": {"Si": {"count": 8, "shortest_Å": 2.41, "mean_Å": 2.56}, "W": {"count": 2, "shortest_Å": 2.96, "mean_Å": 3.02}}, "charge_e": -1.52, "volume_Å³": 20.5, "moment_μB": 0.0, "atoms_near": "Si 1.45 -1.87 -0.47; Si -2.37 0.52 0.25; Si -0.03 -0.40 2.45; Si -0.69 2.18 1.03; Si -0.95 -2.31 0.32; Si 1.17 1.65 -1.59; Si 2.31 -0.20 1.33; Si -1.11 0.74 -2.53; W 1.74 2.28 0.74; W -2.28 -1.29 -1.63; Si 3.26 0.62 -0.86; Si -0.24 -2.57 -2.29"}, "host_atoms_displaced_over_1_Å_at_the_start": {"Si": 2}, "rise_in_the_cell's_pressure_on_insertion_GPa": 0.34, "estimated_change_at_a_relaxed_volume_eV": {"solution_energy": -0.01, "barrier": -0.01}, "at_the_top": {"neighbours": {"Si": {"count": 5, "shortest_Å": 2.35, "mean_Å": 2.56}, "W": {"count": 4, "shortest_Å": 3.08, "mean_Å": 3.22}}, "charge_e": -1.26, "volume_Å³": 21.6, "moment_μB": 0.0}, "moving_most_across_the_top": "the guest", "at_the_end": {"neighbours": {"Si": {"count": 5, "shortest_Å": 2.37, "mean_Å": 2.43}, "W": {"count": 5, "shortest_Å": 3.01, "mean_Å": 3.26}}, "charge_e": -1.38, "volume_Å³": 21.6, "moment_μB": 0.0}, "jump_Å": 2.02, "neighbours_left_behind": 5, "other_atoms_that_moved_over_1_Å": ["Si 1.0"], "band": [[0.0, 0.0], [0.1, 0.14], [0.3, 0.37], [0.5, 0.75], [0.9, 1.7], [1.4, 2.09], [1.8, 1.94], [2.0, 1.78], [2.0, 1.66]], "other_bands'_tops_eV": ["2.21", "2.21", "2.22", "2.59", "2.38 (unfinished)", "2.66 (unfinished)"], "moved_with_spin": false, "rise_in_the_cell's_pressure_from_start_to_top_GPa": 0.37}}, {"cell": 3, "doubts": ["Some of these results are doubtful; see the notes after them."], "host_settled_by_eV": {"r²SCAN": 0.36}, "in_r²SCAN": {"start's_distance_from_the_void_Å": 0.3, "at_the_start": {"neighbours": {"Si": {"count": 7, "shortest_Å": 2.31, "mean_Å": 2.56}, "W": {"count": 4, "shortest_Å": 2.82, "mean_Å": 3.02}}, "charge_e": -1.81, "volume_Å³": 20.4, "moment_μB": 0.0}, "host_atoms_displaced_over_1_Å_at_the_start": {"Si": 3, "W": 1}, "rise_in_the_cell's_pressure_on_insertion_GPa": 1.0, "estimated_change_at_a_relaxed_volume_eV": {"solution_energy": -0.05, "barrier": 0.01}, "at_the_top": {"neighbours": {"Si": {"count": 6, "shortest_Å": 2.33, "mean_Å": 2.49}, "W": {"count": 3, "shortest_Å": 2.88, "mean_Å": 3.01}}, "charge_e": -1.79, "volume_Å³": 21.1, "moment_μB": 0.0}, "moving_most_across_the_top": "the guest", "at_the_end": {"neighbours": {"Si": {"count": 5, "shortest_Å": 2.31, "mean_Å": 2.45}, "W": {"count": 5, "shortest_Å": 2.84, "mean_Å": 2.89}}, "charge_e": -1.77, "volume_Å³": 20.7, "moment_μB": 0.0}, "jump_Å": 2.19, "neighbours_left_behind": 6, "other_atoms_that_moved_over_1_Å": ["Si 2.1", "Si 1.0"], "band": [[0.0, 0.0], [0.4, 0.49], [0.4, 0.64], [0.4, 0.62], [0.6, 0.59], [0.8, 0.72], [1.5, 1.2], [2.1, 1.08], [2.3, 0.76], [2.3, 0.98], [2.2, 1.01]], "band's_warnings": ["neb_end_point"], "other_bands'_tops_eV": ["1.83", "1.43 (unfinished)", "1.46 (unfinished)", "1.63 (unfinished)", "1.92 (unfinished)", "2.00 (unfinished)", "2.10 (unfinished)"], "moved_with_spin": false, "rise_in_the_cell's_pressure_from_start_to_top_GPa": -0.13}, "notes_on_the_results": {"doubts": ["The host settled by 0.4 eV around this guest, so its cell is no longer quite the one that other guests met."]}}, {"cell": 3, "top_over_the_element_eV": {"r²SCAN": -0.14, "PBEsol": -0.13, "RPBE": -0.11}, "in_r²SCAN": {"start's_distance_from_the_void_Å": 0.5, "at_the_start": {"neighbours": {"Si": {"count": 5, "shortest_Å": 2.38, "mean_Å": 2.45}, "W": {"count": 6, "shortest_Å": 2.79, "mean_Å": 3.05}}, "charge_e": -1.55, "volume_Å³": 19.8, "moment_μB": 0.0, "atoms_near": "Si 1.84 1.50 -0.09; Si 0.18 0.27 -2.36; Si 0.78 -2.12 0.81; Si -0.80 0.76 2.16; Si -2.55 -0.60 -0.37; W -0.83 -2.17 -1.54; W -1.63 -1.72 1.65; W 0.00 2.84 0.88; W -1.65 1.96 -1.63; Si 1.63 1.18 2.28; W 2.74 -0.17 -1.57; Si 1.65 -2.24 -1.93; W 0.84 -1.09 3.19; Si 0.62 3.11 -1.55"}, "host_atoms_displaced_over_1_Å_at_the_start": {"Si": 1}, "rise_in_the_cell's_pressure_on_insertion_GPa": 1.27, "estimated_change_at_a_relaxed_volume_eV": {"solution_energy": -0.05, "barrier": -0.02}, "at_the_top": {"neighbours": {"Si": {"count": 6, "shortest_Å": 2.32, "mean_Å": 2.57}, "W": {"count": 4, "shortest_Å": 2.78, "mean_Å": 2.91}}, "charge_e": -1.35, "volume_Å³": 19.7, "moment_μB": 0.0, "atoms_near": "Si 0.09 -2.11 0.95; Si 1.15 2.07 -0.54; Si -1.41 1.26 1.58; Si -0.52 0.81 -2.39; Si 0.99 1.74 1.85; W -2.26 -1.12 1.17; Si 0.93 -1.57 -2.29; W 0.14 -0.44 2.89; W -1.54 -1.56 -1.98; W 2.12 0.48 -2.05; Si 2.89 -0.81 -0.05; Si -3.28 -0.02 -0.80; W -0.68 3.42 0.47; Si 2.64 -0.39 2.34"}, "moving_most_across_the_top": "the guest", "at_the_end": {"neighbours": {"Si": {"count": 6, "shortest_Å": 2.3, "mean_Å": 2.55}, "W": {"count": 4, "shortest_Å": 2.83, "mean_Å": 3.02}}, "charge_e": -1.76, "volume_Å³": 22.0, "moment_μB": 0.0}, "jump_Å": 3.01, "neighbours_left_behind": 7, "other_atoms_that_moved_over_1_Å": ["Si 2.7", "Si 1.2"], "band": [[0.0, 0.0], [0.4, 0.3], [1.0, 0.79], [1.4, 0.39], [1.8, 0.19], [2.0, 0.43], [2.0, 0.38], [2.0, 0.37], [2.2, 0.54], [2.7, 0.71], [3.0, 0.6]], "band's_warnings": ["neb_end_point"], "other_bands'_tops_eV": ["0.82", "1.16 (unfinished)", "1.16 (unfinished)", "1.43 (unfinished)", "1.78 (unfinished)"], "moved_with_spin": false, "rise_in_the_cell's_pressure_from_start_to_top_GPa": 0.24}}], "run_times": ["a search for paths on the learned potential PET-MAD-S 1.6 (109 atoms): 10,744 s on 16 vCPUs (AMD EPYC).", "r²SCAN relaxations and elastic bands in our DFT code, for a guest in a void, 17 runs (109 atoms): 35 to 121 s each on one H200.", "searches for saddles and their ends with a learned potential, and not DFT, 8 runs (109 atoms): 92 to 205 s each on one shared H100.", "a search for paths on the learned potential PET-MAD-S 1.6, 5 runs (109 atoms): 1,108 to 3,479 s each on 4 vCPUs (AMD EPYC).", "searches for lower electronic states, and single points in r²SCAN, PBEsol and RPBE, in our DFT code, 6 runs (108 to 109 atoms): 28 to 97 s each on one H200.", "r²SCAN relaxations and elastic bands in our DFT code, for a guest in a void, 4 runs (109 atoms): 23 to 73 s each on one H100.", "searches for lower electronic states, and single points in r²SCAN, PBEsol and RPBE, in our DFT code, 2 runs (108 to 109 atoms): 26 to 79 s each on one H100.", "r²SCAN relaxation of an element's crystal in our DFT code (1 atoms): 9 s on 8 vCPUs (AMD EPYC).", "PBEsol relaxation of an element's crystal in our DFT code (1 atoms): 7 s on 8 vCPUs (AMD EPYC).", "RPBE relaxation of an element's crystal in our DFT code (1 atoms): 7 s on 8 vCPUs (AMD EPYC).", "searches for lower electronic states, and single points in r²SCAN, PBEsol and RPBE, in our DFT code, 3 runs (108 atoms): 476 to 653 s each on 16 vCPUs (AMD EPYC)."]}